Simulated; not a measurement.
{"title": "On fluorinated α-Al₂O₃(0001), with 15.3 F per nm², BCl₃ hands one Cl to one Al atom that has 1 already, and leaves with one of the surface's halogen atoms", "sort": "barrier of a ligand exchange", "process": "A model of a step in thermal atomic layer etching. Materials and reagents are varied systematically, so this pair needn't be a known or workable etch.", "equation": "F* + BCl₃ → Cl* + BFCl₂", "notation": "A star marks what is bound to the surface. Each gas is the one written molecule, though some would condense or form dimers, as those of Al and Ga do strongly.", "surface": "fluorinated α-Al₂O₃(0001), with 15.3 F per nm². The reacting atom is one of the top Al atoms, chosen for its bonds to F. Before any exchange it has 3 O and 3 F as neighbours, of which no F is terminal. Only paths that hand the ligand to that atom were searched. It already carries 1 Cl in place of as many of the surface's F, in the lowest form that a search with the potential and DFT's relaxations found.", "series": [{"series": "On fluorides and fluorinated surfaces, BCl₃ hands one Cl to a metal atom that has 1 already, and leaves with one of the surface's halogen atoms", "what_changes": "the surface", "here": "fluorinated α-Al₂O₃(0001), with 15.3 F per nm²"}, {"series": "On fluorinated α-Al₂O₃(0001), with 15.3 F per nm², a reagent hands one Cl to one Al atom that has 1 already, and leaves with one of the surface's halogen atoms", "what_changes": "the reagent", "here": "BCl₃"}, {"series": "On fluorinated α-Al₂O₃(0001), with 15.3 F per nm², BCl₃ hands one Cl after another to one Al atom", "what_changes": "the number that the atom has already", "here": 1}], "method": {"slab": "The slab was cut from the bulk crystal, with 4 Al–O₃–Al layers, of which the lowest is held. Each outer Al and its three O were replaced by three F. Its back has the same ending, which is held too. For this record DFT relaxed all but the 28 held atoms of the slab's 126 (Al₄₂O₄₂ClF₄₁), in a periodic cell of 12.58 by 12.58 Å at 120° (1.37 nm²) that is 22.5 Å high.", "dft": "Plane-wave PAW DFT, with a cutoff of 570 eV (around which the plane waves fade out), the Γ point alone, Gaussian smearing of 0.02 eV and a dipole correction. Each gas is one molecule in a box, at the same cutoff. Structures were converged on r²SCAN+rVV10's own forces, to 0.03 eV/Å unless a doubt says otherwise, by our optimiser, in which a learned potential only chooses the next point. Each energy is then a single point with a search for lower electronic states, magnetic ones included. The values in HSE06-D3(BJ), rev-vdW-DF2, RPBE and ωB97M-V are such single points on r²SCAN+rVV10's structures, and not those methods' own minima or saddles. RPBE has no dispersion term, so can put a state that dispersion binds, as it does a large adsorbed molecule, far too high.", "search": "Paths were searched with the potential PET-MAD (PET-MAD-S 1.6, learned from r²SCAN without spin), with D3(BJ) added. From 48 choices of reacting atoms it relaxed 194 poses with the bonds half made, tried to climb from 17 of them to saddles, and drove the bonds from 20 other starts, and found 33 paths, repeats included. The choices were of these sorts: B goes to a bridging F of the same Al atom; B goes to a bridging F that isn't bonded to that Al atom. 4 of the lowest paths were then tried in DFT. The record gives one that runs downhill from the gas if there is one, and otherwise the lowest, preferring those without side reactions. Each saddle has a negative curvature in DFT, and was followed down on both sides. A lower path, or another reaction altogether, may exist. Any barrier between the gas and the path's start wasn't searched for in DFT. Where a path's products lie above its saddle, it was ranked mostly by their energy in the potential. The potential also searched for deeper bound states, from about 30 starts in which the ligand had already passed. In r²SCAN+rVV10, none had a rise to the products over 0.1 eV above the path's largest.", "zero_point_terms": "They are harmonic, from the vibrations of 6 atoms at and around the reacting bonds, with all the others held. None is given for a value whose free molecule isn't wholly among those atoms.", "warnings": "The optimiser's points go through the program's interface for dynamics, which can warn of a trajectory's energy whenever the search jumps to an unrelated structure. A real change of electronic state at a given structure shows against its single point, and is then listed as a doubt."}, "known_errors": ["This sort missed our check against the temperatures at which chlorosilanes begin to exchange Cl for F on fluoride powders, which tests only an order. Over 14 cases, the path's highest point over the free reagent in r²SCAN+rVV10 put 16 of 22 like pairs (73%) in the measured order, where the mark was 75% and chance gives 50%. No other reagent or sort of surface was tested. Si(CH₃)₄, which doesn't react, lay above SiCl₄ on 5 of the 5 fluorides that have both values, where the mark was 5 of 6. No single step's measured barrier was found.", "A search with twice the effort and another seed led DFT to a highest saddle or a product over 0.1 eV lower in 8 of 28 repeated cases (by up to 1.19 eV), and to another sort of outcome in 3. On bare oxides alone, it found a lower one in 4 of 7. A finer k-mesh changed 14 cases' energies by 0.003 eV on average (0.4% of their mean size), and by at most 0.01.", "Molecules and crystals passed our check of the changes between like cases, against measured or tabulated enthalpies, which include the vibrations that these energies lack. r²SCAN+rVV10's mean errors, with their shares of the enthalpies' mean size, were 0.17 eV (5%) for 19 sublimations of halides, 0.10 eV (9%) for 13 gaseous dimers and adducts, 0.31 eV (33%) for 9 gas reactions that each exchange two to four F for Cl (half of it from InF₃ alone) and 0.33 eV (35%) for 4 reactions that form gaseous acetylacetonates. In the first two groups its values mostly lie above the enthalpies. On r²SCAN+rVV10's structures the four shares were 4, 8, 50 and 52% in HSE06-D3(BJ); 11, 10, 39 and 46% in rev-vdW-DF2; 43, 42, 41 and 53% in RPBE; 4, 5, 35 and 24% in ωB97M-V.", "Energies are electronic ones, extrapolated to no smearing, with no zero-point, thermal or entropy terms and no spin–orbit coupling. They hold for this slab and coverage, and the slab's size wasn't varied for this case."], "doubts": ["Its metal atoms are sixfold, under a closed layer of bridging F, so it's probably far less reactive than a rough fluorinated surface.", "Some of these results are doubtful; see the notes after them."], "reacting_bonds": {"site_and_mechanism": "B goes to a bridging F that isn't bonded to that Al atom", "bonds_to_form": ["Cl130–Al104", "B127–F113"], "bonds_to_break": ["B127–Cl130"], "bonds_free_to_break_or_stay": ["F113–Al92", "F113–Al103"]}, "outcome": "Two saddles were found on the path. The step's largest rise is from the path's start to the products apart.", "values": [{"quantity": "barrier", "definition": "The energy of saddle 2 less that of the path's start. It's the path's largest rise from a minimum to a later saddle.", "eV": {"r²SCAN+rVV10": 2.29, "HSE06-D3(BJ)": 2.41, "rev-vdW-DF2": 2.04, "RPBE": 1.89, "ωB97M-V": 2.26}, "agreement": "The slab's 4 methods with dispersion span 0.37 eV, or 16% of r²SCAN+rVV10's value.", "zero_point_term_to_add_eV": {"r²SCAN+rVV10": -0.04}}, {"quantity": "saddle's energy from the gas", "definition": "The energy of saddle 2 less that of the reactants apart. It's negative where the saddle lies below the gas's level.", "eV": {"r²SCAN+rVV10": 1.96, "HSE06-D3(BJ)": 2.0, "rev-vdW-DF2": 1.76, "RPBE": 2.09, "ωB97M-V": 1.9}, "agreement": "The slab's 4 methods with dispersion agree on the sign, and span 0.24 eV, or 12% of r²SCAN+rVV10's value. RPBE, without dispersion, has the same sign as r²SCAN+rVV10."}, {"quantity": "reverse barrier", "definition": "The energy of saddle 2 less that of the path's end. It's the largest such rise on the way back from the path's end.", "eV": {"r²SCAN+rVV10": 0.16, "HSE06-D3(BJ)": 0.19, "rev-vdW-DF2": 0.12, "RPBE": 0.14, "ωB97M-V": 0.17}, "agreement": "The slab's 4 methods with dispersion span 0.07 eV, or 44% of r²SCAN+rVV10's value.", "zero_point_term_to_add_eV": {"r²SCAN+rVV10": -0.02}}, {"quantity": "largest rise", "definition": "Each method's own largest rise from one state to a later one, between the reactants and the products, among the states that it calculated. In r²SCAN+rVV10 it's from the path's start to the products apart.", "eV": {"r²SCAN+rVV10": 2.43, "HSE06-D3(BJ)": 2.42, "rev-vdW-DF2": 2.05, "RPBE": 2.09, "ωB97M-V": 2.36}, "agreement": "The slab's 4 methods with dispersion span 0.38 eV, or 16% of r²SCAN+rVV10's value."}, {"quantity": "adsorption energy", "definition": "The energy of the path's start less that of the reactants apart. It's negative where the gas binds, before it reacts. Only places near the reacting sites were searched.", "eV": {"r²SCAN+rVV10": -0.33, "HSE06-D3(BJ)": -0.41, "rev-vdW-DF2": -0.28, "RPBE": 0.2, "ωB97M-V": -0.36}, "agreement": "The slab's 4 methods with dispersion agree on the sign, and span 0.13 eV, or 39% of r²SCAN+rVV10's value. RPBE, without dispersion, has the opposite sign to r²SCAN+rVV10."}, {"quantity": "reaction energy", "definition": "The energy of the products apart less that of the reactants apart. It's negative where the step releases energy. The surface after was relaxed from this path's end, and may not be in its lowest form.", "eV": {"r²SCAN+rVV10": 2.1, "HSE06-D3(BJ)": 2.01, "rev-vdW-DF2": 1.77, "RPBE": 1.13, "ωB97M-V": 2.0}, "agreement": "The slab's 4 methods with dispersion agree on the sign, and span 0.33 eV, or 16% of r²SCAN+rVV10's value. RPBE, without dispersion, has the same sign as r²SCAN+rVV10."}, {"quantity": "reaction energy before anything leaves", "definition": "The energy of the path's end less that of the reactants apart.", "eV": {"r²SCAN+rVV10": 1.8, "HSE06-D3(BJ)": 1.81, "rev-vdW-DF2": 1.65, "RPBE": 1.95, "ωB97M-V": 1.74}, "agreement": "The slab's 4 methods with dispersion agree on the sign, and span 0.16 eV, or 9% of r²SCAN+rVV10's value. RPBE, without dispersion, has the same sign as r²SCAN+rVV10."}, {"quantity": "desorption energy of what leaves", "definition": "The energy of the products apart less that of the path's end. It includes the surface's relaxation afterwards, and no barrier to it was searched for.", "eV": {"r²SCAN+rVV10": 0.3, "HSE06-D3(BJ)": 0.2, "rev-vdW-DF2": 0.12, "RPBE": -0.82, "ωB97M-V": 0.27}, "agreement": "The slab's 4 methods with dispersion agree on the sign, and span 0.18 eV, or 60% of r²SCAN+rVV10's value. RPBE, without dispersion, has the opposite sign to r²SCAN+rVV10."}, {"quantity": "reaction energy once the surface has settled", "definition": "The same equation's energy, with the surface after in the lowest form that a separate search found for the ligand on that atom. It was relaxed by DFT, at a cutoff of 570 eV throughout, and no path to it was calculated. This record's doubts don't cover that form.", "eV": {"r²SCAN+rVV10": 0.73, "rev-vdW-DF2": 0.72, "RPBE": 0.96, "HSE06-D3(BJ)": 0.58, "ωB97M-V": 0.63}, "agreement": "The slab's 4 methods with dispersion agree on the sign, and span 0.15 eV, or 21% of r²SCAN+rVV10's value. RPBE, without dispersion, has the same sign as r²SCAN+rVV10."}], "rate_constants": {"about": "log₁₀ of rates in s⁻¹ over one saddle at one site, by harmonic transition-state theory. Each takes its method's energies, and r²SCAN+rVV10's quantum vibrations of the atoms that the zero-point terms cover, with those under 50 cm⁻¹ raised to that. The spread is that of the methods with dispersion. It isn't the whole error, since tunnelling, other paths, anharmonic motion and the other atoms' entropy are left out. None is given where a barrier is too low for the theory, or from a molecule that the method binds by under 3kT. They haven't been checked against measurements, and aren't rates of growth or etching.", "tables": [{"of": "From the path's start over saddle 2. The molecule can desorb instead, so this doesn't rank gases by how readily they react. The products lie above this saddle, so the whole step can be far slower.", "rates": [{"celsius": 150, "log10_per_second": {"r²SCAN+rVV10": -14.3, "HSE06-D3(BJ)": -15.8, "rev-vdW-DF2": -11.4, "RPBE": null, "ωB97M-V": -13.9}, "spread_in_decades": 4.4}, {"celsius": 250, "log10_per_second": {"r²SCAN+rVV10": -9.1, "HSE06-D3(BJ)": -10.3, "rev-vdW-DF2": -6.7, "RPBE": null, "ωB97M-V": -8.8}, "spread_in_decades": 3.6}, {"celsius": 350, "log10_per_second": {"r²SCAN+rVV10": -5.6, "HSE06-D3(BJ)": -6.6, "rev-vdW-DF2": -3.6, "RPBE": null, "ωB97M-V": -5.4}, "spread_in_decades": 3.0}]}, {"of": "Backwards from the path's end over saddle 2. The molecule can desorb instead, so this doesn't rank gases by how readily they react.", "rates": [{"celsius": 150, "log10_per_second": {"r²SCAN+rVV10": 10.9, "HSE06-D3(BJ)": 10.5, "rev-vdW-DF2": 11.4, "RPBE": null, "ωB97M-V": 10.8}, "spread_in_decades": 0.9}, {"celsius": 250, "log10_per_second": {"r²SCAN+rVV10": 11.2, "HSE06-D3(BJ)": 10.9, "rev-vdW-DF2": null, "RPBE": null, "ωB97M-V": 11.2}}, {"celsius": 350, "log10_per_second": {"r²SCAN+rVV10": 11.5, "HSE06-D3(BJ)": 11.2, "rev-vdW-DF2": null, "RPBE": null, "ωB97M-V": 11.4}}]}]}, "notes": ["Where two minima follow each other on the path, the saddle between them wasn't located. They can differ in conformation or in bonding."], "states": {"about": "All of these are r²SCAN+rVV10's, unless a key names another method. An atom's number is its place in the cell, and a bonded neighbour is any atom within about 1.3 times the sum of the covalent radii, which at a saddle can be a mere contact. Energies count from the surface before the step, with any arriving gas far away. An imaginary wavenumber is from DFT's curvature along a direction that the optimiser's model gave, so its size is a lower limit. Stiff vibrations are the harmonic ones above 1300 cm⁻¹, of the atoms around the reacting bonds alone. A slab's gap and edges are those of the whole thin slab at its k-points, surface states and underside included, so they aren't the material's own. Where a molecule has no bound empty level, its LUMO is a state of its box. The dipole is the whole cell's, and is positive where its positive end is on top.", "in_order": [{"state": "the surface before the step", "is": "a minimum", "lengths_Å": {"F113–Al92": 1.85, "F113–Al103": 1.75}, "bonded_neighbours_Å": {"Al92": "F119 1.82, F107 1.85, F113 1.85, O76 1.87, O82 1.88, O79 1.89", "Al103": "F113 1.75, F117 1.75, F123 1.76, O85 1.91, O87 1.92, O76 1.93", "Al104": "F119 1.76, F115 1.77, O79 1.92, O74 1.93, O73 1.93, Cl126 2.19", "F113": "Al103 1.75, Al92 1.85"}, "bader_charges_e": {"Al92": 2.62, "Al103": 2.62, "Al104": 2.6, "F113": -0.89}, "gap_eV": {"r²SCAN+rVV10": 7.19, "HSE06-D3(BJ)": 8.04}, "band_edges_from_the_vacuum_eV": {"r²SCAN+rVV10": {"highest_filled": -8.81, "lowest_empty": -1.62}, "HSE06-D3(BJ)": {"highest_filled": -9.54, "lowest_empty": -1.5}}, "dipole_e_Å": -0.06}, {"state": "the arriving gas", "is": "a molecule of BCl₃", "lengths_Å": {"B127–Cl130": 1.74}, "bonded_neighbours_Å": {"B127": "Cl128 1.74, Cl129 1.74, Cl130 1.74", "Cl130": "B127 1.74"}, "bader_charges_e": {"B127": 2.12, "Cl130": -0.71}, "homo_lumo_gap_eV": {"r²SCAN+rVV10": 5.6, "HSE06-D3(BJ)": 6.52}}, {"state": "the path's start", "is": "a minimum", "energy_eV": -0.33, "lengths_Å": {"Cl130–Al104": 4.09, "B127–F113": 3.3, "B127–Cl130": 1.74, "F113–Al92": 1.85, "F113–Al103": 1.75}, "bonded_neighbours_Å": {"Al92": "F119 1.82, F107 1.85, F113 1.85, O76 1.87, O82 1.88, O79 1.89", "Al103": "F113 1.75, F117 1.75, F123 1.76, O85 1.91, O87 1.92, O76 1.93", "Al104": "F119 1.76, F115 1.77, O79 1.92, O74 1.93, O73 1.93, Cl126 2.18", "F113": "Al103 1.75, Al92 1.85", "B127": "Cl128 1.74, Cl130 1.74, Cl129 1.74", "Cl130": "B127 1.74"}, "bader_charges_e": {"Al92": 2.62, "Al103": 2.62, "Al104": 2.6, "F113": -0.89, "B127": 2.12, "Cl130": -0.7, "sum over the atoms from the gas": 0.02}, "gap_eV": {"r²SCAN+rVV10": 5.58, "HSE06-D3(BJ)": 6.53}, "dipole_e_Å": -0.07}, {"state": "saddle 1", "is": "a saddle", "energy_eV": 1.73, "lengths_Å": {"Cl130–Al104": 2.49, "B127–F113": 3.19, "B127–Cl130": 1.82, "F113–Al92": 1.89, "F113–Al103": 1.78}, "angles_deg": {"B127–Cl130–Al104": 106, "Cl130–B127–F113": 69, "Al92–F113–B127": 103, "Al103–F113–B127": 135}, "imaginary_wavenumber_per_cm": 112, "bonded_neighbours_Å": {"Al92": "O79 1.78, O82 1.85, O76 1.86, F113 1.89, F107 1.91, F119 1.93", "Al103": "F117 1.76, F123 1.76, F113 1.78, O87 1.90, O85 1.91, O76 1.91", "Al104": "F115 1.67, F119 1.67, Cl126 2.05, Cl130 2.49", "F113": "Al103 1.78, Al92 1.89", "B127": "Cl129 1.71, Cl128 1.71, Cl130 1.82", "Cl130": "B127 1.82, Al104 2.49"}, "bader_charges_e": {"Al92": 2.62, "Al103": 2.62, "Al104": 2.56, "F113": -0.9, "B127": 2.12, "Cl130": -0.72}, "gap_eV": {"r²SCAN+rVV10": 4.5, "HSE06-D3(BJ)": 5.66}, "dipole_e_Å": 0.98, "other_bonds_since_the_reactants": "O73–Al104, O74–Al104, O79–Al104 and Al95–Cl126 parted"}, {"state": "intermediate 1", "is": "a minimum", "energy_eV": 1.66, "lengths_Å": {"Cl130–Al104": 2.36, "B127–F113": 3.14, "B127–Cl130": 1.84, "F113–Al92": 1.9, "F113–Al103": 1.78}, "other_bonds_since_the_reactants": "O73–Al104, O74–Al104, O79–Al104 and Al95–Cl126 parted"}, {"state": "intermediate 2", "is": "a minimum", "energy_eV": 1.73, "lengths_Å": {"Cl130–Al104": 2.35, "B127–F113": 2.74, "B127–Cl130": 1.86, "F113–Al92": 1.94, "F113–Al103": 1.79}, "other_bonds_since_the_reactants": "O73–Al104, O74–Al104, O79–Al104 and Al95–Cl126 parted"}, {"state": "saddle 2", "is": "a saddle", "energy_eV": 1.96, "lengths_Å": {"Cl130–Al104": 2.24, "B127–F113": 1.94, "B127–Cl130": 1.94, "F113–Al92": 2.35, "F113–Al103": 1.83}, "angles_deg": {"B127–Cl130–Al104": 112, "Cl130–B127–F113": 97, "Al92–F113–B127": 135, "Al103–F113–B127": 124}, "imaginary_wavenumber_per_cm": 245, "bonded_neighbours_Å": {"Al92": "O79 1.75, O82 1.81, O76 1.86, F107 1.87, F119 1.92, F113 2.35", "Al103": "F123 1.76, F117 1.76, F113 1.83, O76 1.89, O87 1.90, O85 1.90", "Al104": "F115 1.68, F119 1.69, Cl126 2.06, Cl130 2.24", "F113": "Al103 1.83, Al92 2.35", "B127": "Cl128 1.72, Cl129 1.73, Cl130 1.94", "Cl130": "B127 1.94, Al104 2.24"}, "bader_charges_e": {"Al92": 2.61, "Al103": 2.62, "Al104": 2.56, "F113": -0.86, "B127": 2.11, "Cl130": -0.73}, "gap_eV": {"r²SCAN+rVV10": 5.43, "HSE06-D3(BJ)": 6.59}, "dipole_e_Å": 0.81, "other_bonds_since_the_reactants": "O73–Al104, O74–Al104, O79–Al104 and Al95–Cl126 parted"}, {"state": "the path's end", "is": "a minimum", "energy_eV": 1.8, "lengths_Å": {"Cl130–Al104": 2.15, "B127–F113": 1.47, "B127–Cl130": 2.3, "F113–Al92": 2.74, "F113–Al103": 1.98}, "bonded_neighbours_Å": {"Al92": "O79 1.74, O82 1.78, O76 1.87, F107 1.87, F119 1.89", "Al103": "F123 1.75, F117 1.76, F113 1.98, O85 1.86, O87 1.88, O76 1.88", "Al104": "F115 1.70, F119 1.71, Cl126 2.07, Cl130 2.15", "F113": "B127 1.47, Al103 1.98", "B127": "F113 1.47, Cl128 1.74, Cl129 1.74, Cl130 2.30", "Cl130": "Al104 2.15, B127 2.30"}, "bader_charges_e": {"Al92": 2.61, "Al103": 2.62, "Al104": 2.56, "F113": -0.9, "B127": 2.18, "Cl130": -0.72}, "gap_eV": {"r²SCAN+rVV10": 5.81, "HSE06-D3(BJ)": 6.98}, "dipole_e_Å": 0.44, "other_bonds_since_the_reactants": "O73–Al104, O74–Al104, O79–Al104 and Al95–Cl126 parted"}, {"state": "the surface after the step", "is": "a minimum", "lengths_Å": {"Cl130–Al104": 2.18}, "bonded_neighbours_Å": {"Al92": "O79 1.74, O82 1.78, O76 1.87, F107 1.88, F119 1.91", "Al103": "F123 1.75, F117 1.77, O85 1.87, O87 1.88, O76 1.89, Cl130 2.47", "Al104": "F115 1.69, F119 1.71, Cl126 2.06, Cl130 2.18", "Cl130": "Al104 2.18, Al103 2.47"}, "bader_charges_e": {"Al92": 2.6, "Al103": 2.6, "Al104": 2.56, "Cl130": -0.81}, "gap_eV": {"r²SCAN+rVV10": 6.4, "HSE06-D3(BJ)": 7.44}, "band_edges_from_the_vacuum_eV": {"r²SCAN+rVV10": {"highest_filled": -8.25, "lowest_empty": -1.86}, "HSE06-D3(BJ)": {"highest_filled": -9.17, "lowest_empty": -1.73}}, "dipole_e_Å": 0.31, "other_bonds_since_the_reactants": "Al103–Cl130 formed, and O73–Al104, O74–Al104, O79–Al104 and Al95–Cl126 parted"}, {"state": "the leaving gas", "is": "a molecule of BCl₂F", "lengths_Å": {"B127–F113": 1.31}, "stiff_vibrations_per_cm": [1320], "bonded_neighbours_Å": {"F113": "B127 1.31", "B127": "F113 1.31, Cl128 1.74, Cl129 1.74"}, "bader_charges_e": {"F113": -0.84, "B127": 2.27}, "homo_lumo_gap_eV": {"r²SCAN+rVV10": 6.59, "HSE06-D3(BJ)": 7.53}}]}, "structures": {"about": "Positions in Å of the reacting groups and the atoms that hold them, with the vacuum along +z. The minima and saddles are r²SCAN+rVV10's. The slab is periodic in its plane, so two bonded atoms may be printed a cell apart.", "the path's start": "O73 13.69 0.95 10.31; O74 12.85 -1.44 10.26; O76 9.19 2.52 10.23; O79 11.18 0.49 10.23; O82 11.95 3.23 10.24; O85 6.70 2.04 10.24; O87 8.36 0.12 10.23; Al92 10.76 2.09 11.14; Al103 8.07 1.56 11.47; Al104 12.52 0.00 11.52; F107 10.62 3.53 12.29; F113 9.59 1.25 12.30; F115 11.40 -1.16 12.25; F117 7.05 0.40 12.30; F119 12.04 1.50 12.30; F123 7.60 3.03 12.30; Cl126 14.10 -0.49 12.94; B127 10.79 2.00 15.28; Cl128 12.23 2.98 15.28; Cl129 9.23 2.76 15.30; Cl130 10.92 0.27 15.27", "saddle 1": "O73 13.74 0.98 10.26; O74 12.86 -1.50 10.27; O76 9.18 2.53 10.23; O79 11.13 0.50 10.24; O82 11.96 3.24 10.23; O85 6.70 2.04 10.24; O87 8.35 0.11 10.24; Al92 10.79 2.06 11.03; Al103 8.09 1.55 11.45; Al104 12.33 0.02 12.76; F107 10.63 3.50 12.27; F113 9.63 1.25 12.30; F115 11.29 -1.23 12.38; F117 7.08 0.40 12.33; F119 12.12 1.63 12.36; F123 7.60 3.01 12.32; Cl126 14.12 -0.58 13.57; B127 10.87 2.13 15.10; Cl128 12.32 3.05 15.17; Cl129 9.30 2.77 15.32; Cl130 11.01 0.34 14.85", "saddle 2": "O73 13.74 1.00 10.22; O74 12.86 -1.51 10.22; O76 9.20 2.50 10.30; O79 11.10 0.51 10.21; O82 12.00 3.25 10.22; O85 6.70 2.05 10.23; O87 8.35 0.11 10.27; Al92 10.87 2.06 11.00; Al103 8.05 1.55 11.47; Al104 12.17 0.04 13.25; F107 10.67 3.44 12.24; F113 9.43 1.22 12.64; F115 11.37 -1.16 12.39; F117 6.97 0.41 12.27; F119 12.04 1.50 12.42; F123 7.56 3.01 12.33; Cl126 14.02 -0.50 13.99; B127 9.27 1.39 14.57; Cl128 9.50 3.08 14.87; Cl129 7.84 0.54 14.99; Cl130 10.84 0.34 15.02", "the path's end": "O73 13.73 1.00 10.22; O74 12.86 -1.51 10.21; O76 9.21 2.48 10.34; O79 11.09 0.51 10.19; O82 12.02 3.26 10.21; O85 6.69 2.06 10.22; O87 8.36 0.12 10.30; Al92 10.93 2.06 10.96; Al103 7.99 1.56 11.45; Al104 12.11 0.00 13.36; F107 10.67 3.42 12.23; F113 9.24 1.22 12.95; F115 11.36 -1.17 12.38; F117 6.94 0.41 12.26; F119 11.91 1.43 12.44; F123 7.55 3.02 12.32; Cl126 14.07 -0.51 13.80; B127 9.04 1.45 14.39; Cl128 9.40 3.06 14.93; Cl129 7.74 0.52 15.09; Cl130 10.87 0.24 15.10"}, "notes_on_the_results": {"doubts": ["By the surface after the step, Al104 has lost 3 further bonds and risen 1.9 Å. So this path also pulls that atom from its site, and says little about the step at a more open one.", "This path leaves the surface 1.37 eV above its lowest form, so its reaction energy, and any rise to its products, overstate what the exchange has to cost."]}, "run_times": ["search for low forms with the learned potential PET-MAD and D3(BJ), 2 runs (126 atoms): 1,350 to 1,419 s each on 16 vCPUs (AMD EPYC).", "r²SCAN+rVV10 relaxation, with the learned potential PET-MAD choosing the steps, 7 runs (126 to 130 atoms): 31 to 154 s each on 16 vCPUs (AMD EPYC, Intel Xeon).", "r²SCAN+rVV10 single point, with a search for lower electronic states, 13 runs (126 to 130 atoms): 44 to 159 s each on 16 vCPUs (AMD EPYC, AMD EPYC 9755, Intel Xeon).", "search for a molecule's low forms with the learned potential OrbMol-v2, 2 runs (4 atoms): 10 to 11 s each on 8 vCPUs (AMD EPYC).", "search for the step's paths with the learned potential PET-MAD and D3(BJ) (130 atoms): 5,488 s on 16 vCPUs (AMD EPYC).", "r²SCAN+rVV10 relaxation of a molecule in the DFT code, with the learned potential PET-MAD choosing the steps, 3 runs (4 atoms): 17 to 36 s each on 8 vCPUs (AMD EPYC, Intel Xeon).", "r²SCAN+rVV10 single point of a molecule in the DFT code, with a search for lower electronic states, 5 runs (4 atoms): 17 to 38 s each on 8 vCPUs (AMD EPYC, Intel Xeon).", "r²SCAN+rVV10 search for saddles and their ends in the DFT code, with the learned potential PET-MAD choosing the steps (130 atoms): 2,683 s on 16 vCPUs (Intel Xeon).", "rev-vdW-DF2 single point of a molecule in the DFT code, with a search for lower electronic states, 4 runs (4 atoms): 12 to 36 s each on 8 vCPUs (AMD EPYC).", "RPBE single point of a molecule in the DFT code, with a search for lower electronic states, 4 runs (4 atoms): 7 to 18 s each on 8 vCPUs (AMD EPYC).", "HSE06-D3(BJ) single point of a molecule in the DFT code, with a search for lower electronic states, 4 runs (4 atoms): 13 to 36 s each on 8 vCPUs (AMD EPYC).", "ωB97M-V single point of a molecule in the DFT code, with a search for lower electronic states, 4 runs (4 atoms): 33 to 93 s each on 8 vCPUs (AMD EPYC).", "rev-vdW-DF2 single point, with a search for lower electronic states, 4 runs (126 atoms): 33 to 66 s each on 16 vCPUs (AMD EPYC, Intel Xeon).", "RPBE single point, with a search for lower electronic states, 4 runs (126 atoms): 21 to 35 s each on 16 vCPUs (AMD EPYC, Intel Xeon).", "HSE06-D3(BJ) single point, with a search for lower electronic states (126 atoms): 346 s on 16 vCPUs (Intel Xeon).", "ωB97M-V single point, with a search for lower electronic states (126 atoms): 683 s on 16 vCPUs (Intel Xeon).", "rev-vdW-DF2 single points on 5 structures in the DFT code, with a search for lower electronic states (130 atoms): 693 s on 16 vCPUs (Intel Xeon).", "RPBE single points on 5 structures in the DFT code, with a search for lower electronic states (130 atoms): 133 s on 16 vCPUs (AMD EPYC).", "HSE06-D3(BJ) single points on 5 structures in the DFT code, with a search for lower electronic states (130 atoms): 2,625 s on 16 vCPUs (Intel Xeon).", "ωB97M-V single points on 5 structures in the DFT code, with a search for lower electronic states (130 atoms): 3,473 s on 16 vCPUs (AMD EPYC).", "r²SCAN+rVV10 force constants by finite differences in the DFT code, 6 runs (126 to 130 atoms): 226 to 853 s each on 16 vCPUs (AMD EPYC, Intel Xeon).", "r²SCAN+rVV10 force constants by finite differences in the DFT code, 2 runs (4 atoms): 44 to 75 s each on 8 vCPUs (Intel Xeon).", "search for bound states with the learned potential PET-MAD and D3(BJ) (130 atoms): 372 s on 16 vCPUs (AMD EPYC).", "HSE06-D3(BJ) single point, with a search for lower electronic states, 3 runs (126 atoms): 12 to 15 s each on one H200.", "ωB97M-V single point, with a search for lower electronic states, 3 runs (126 atoms): 25 to 30 s each on one H200.", "r²SCAN+rVV10 relaxation of a molecule in the DFT code, with the learned potential OrbMol-v2 choosing the steps, 2 runs (4 atoms): 14 to 22 s each on 16 vCPUs (AMD EPYC)."]}